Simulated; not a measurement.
{"formula": "Co3CrO8", "space_group": "Cc", "property": "relaxed structure and formation energy", "method": {"name": "r²SCAN+U (U = 2.3 eV on Co and 1 eV on Cr)", "program": "dft", "known_error": "On oxides and halides with a U in our tests, it missed measured formation enthalpies by 0.03 eV per atom and volumes by 1% on average. Its competing phases and elements may have used any of our builds. Put on one zero, their energies agreed within 0.13 meV per atom in nine of ten, but about one magnetic run in fifty ended in another state."}, "notes": ["A learned potential took the relaxation's first steps, and DFT finished it. No distortion of lower symmetry was looked for, except any that an order of spins or orbitals brings, so the crystal may be unstable against one.", "The hull is built from a list of measured and predicted phases of these elements, in the same method. Most of those were relaxed by a learned potential and then loosely by DFT, which in a few left the potential's cell as it was.", "The energies of the metals with a U, and of O₂, F₂ and Cl₂, each have a shift that is fitted to measured formation enthalpies.", "A label such as Co1 counts that element's sites, in the structure's order.", "The formation energy is relative to Co's fitted energy, Cr's fitted energy and O₂'s fitted energy.", "In our tests on oxides, the gap in r²SCAN with a U missed measured ones by 0.5 eV on average, and was about as often too wide as too narrow.", "r²SCAN+U can choose the wrong magnetic order, or give one to a crystal that really has none.", "With a U, an order of the d orbitals can distort a crystal far more than it really does."], "caution": "Some of these results are doubtful; see the notes after them.", "structure": {"cell": {"a": 5.56, "b": 9.651, "c": 8.616, "beta": 90.52}, "sites": [["Co", "4a", 0, 0.0836, 0], ["Co", "4a", 0.0043, 0.4157, 0.4972], ["Co", "4a", 0.2508, 0.1678, 0.4997], ["Cr", "4a", 0.2507, 0.3322, 0.2197], ["O", "4a", 0.0013, 0.4145, 0.1078], ["O", "4a", 0.0037, 0.0831, 0.6066], ["O", "4a", 0.0286, 0.2579, 0.3731], ["O", "4a", 0.2479, 0.3348, 0.6092], ["O", "4a", 0.2491, 0.1664, 0.1087], ["O", "4a", 0.2528, 0.4806, 0.3727], ["O", "4a", 0.2536, 0.0012, 0.8907], ["O", "4a", 0.4713, 0.2597, 0.3764]], "relaxed_in": "r²SCAN+U (U = 2.3 eV on Co and 1 eV on Cr)", "before_relaxation": {"source": "a calculated one from the Materials Project", "space_group": "P6_3mc", "cell": {"a": 5.629, "c": 8.838}, "sites": [["Co", "6c", 0.1673, 0.8327, 0], ["Cr", "2b", "1/3", "2/3", 0.2808], ["O", "2a", 0, 0, 0.1067], ["O", "2b", "1/3", "2/3", 0.8919], ["O", "6c", 0.1643, 0.8357, 0.3976], ["O", "6c", 0.4796, 0.5204, 0.1247]]}}, "values": {"formation_energy_eV_per_atom": -1.102, "energy_above_hull_meV_per_atom": 200, "band_gap_eV": 0.4, "gap_is_direct": false, "least_direct_gap_eV": 0.5, "density_g_per_cm3": 5.13, "volume_Å3_per_atom": 9.63, "magnetic_order": "antiferromagnetic", "kind_of_order_is_decided_in_this_method": false, "net_moment_μB_per_formula_unit": 0.0, "dimensions_of_bonding": 3, "is_polar": true, "nearest_neighbours_Å": {"Co–O": 1.83, "Cr–O": 1.86}, "neighbours": {"Co1, Co2 and Co3": "6 O at 1.83 to 1.90 Å [CoO₆ octahedron, angles 82 to 97°]", "Cr": "6 O (2 at 1.86, 1 at 1.90 and 3 at 1.95 Å) [CrO₆ octahedron, angles 78 to 96°]", "O1, O2, O3, O5, O6 and O8": "2 Co at 1.85 to 1.90 Å and 1 Cr at 1.86 to 1.95 Å", "O4 and O7": "3 Co at 1.83 to 1.88 Å"}, "shortest_distances_of_other_pairs_Å": {"Co–Co": 2.76, "Co–Cr": 2.88}, "lowest_mixture_of_other_formulas": [{"formula": "CoCrO4", "space_group": "Cmcm", "share_of_atoms": 0.5, "formation_energy_eV_per_atom": -1.587, "structure_is_from": "the Materials Project"}, {"formula": "Co3O4", "space_group": "Fd-3m", "share_of_atoms": 0.389, "formation_energy_eV_per_atom": -1.309, "structure_is_from": "the Materials Project"}, {"formula": "O2", "share_of_atoms": 0.111}], "energy_above_that_mixture_meV_per_atom": 200}, "notes_on_the_results": {"notes": ["The crystal's relaxation began in space group P6_3mc with 24 atoms in the primitive cell, and didn't keep that symmetry.", "Through its 6 O, each Co shares edges with 4 Co and 1 Cr, and corners with 2 Cr. Through its 6 O, Cr shares edges with 3 Co, and corners with 6 Co.", "Another structure of this formula, one from the Materials Project in space group P6_3mc, is level with the crystal, and has nearly the same volume.", "The magnetic order is undecided, since the lowest states are too close to rank with confidence.", "The magnetic order is in doubt, since the runs that ranked the orders may have filled the orbitals differently.", "Occupations of the d shells' natural orbitals, out of 1 for each spin, with U = 2.3 eV on Co and 1 eV on Cr: Co2, majority 0.99 × 3, 0.58, 0.55 and minority 0.99 × 2, 0.44, 0.38, 0.17; Co3, majority 0.99 × 3, 0.51 × 2 and minority 0.99, 0.98, 0.50, 0.37, 0.26; Co1, majority 0.99 × 3, 0.51 × 2 and minority 0.99, 0.98, 0.50, 0.37, 0.26; Cr, majority 0.94 × 2, 0.45, 0.40, 0.39 and minority 0.32, 0.31, 0.19, 0.13, 0.12.", "The electrons with a U may settle in several states, and this is the lowest that a search found in this cell. The orbitals with a U have less symmetry than the starting structure, and the atoms were free to follow.", "The band gap is indirect, from a point near k = (0.25, 0.74, −0.03) to the zone-boundary point k = (0, 0, 0.5). The least direct gap lies at a point near k = (0.2, 0.59, −0.05). Here k is in the reciprocal axes of the conventional cell."]}, "run_times": {"relaxation_and_ground_state": ["The learned potential PET-OMat, first guess at the structure, which DFT may not use (24 atoms): 13 s on 4 vCPUs (AMD EPYC).", "r²SCAN+U single point, 26 runs (24 atoms): from 19 s (24 k-points, spin-polarised, light settings) to 1.7 min (48 k-points, spin-polarised) on 4 vCPUs (AMD EPYC), summing to 20 min.", "r²SCAN+U single point, 35 runs (spin-polarised): from 22 s (24 atoms, 245 k-points) to 3.1 min (24 atoms, 144 k-points, light settings) on 16 vCPUs (AMD EPYC), summing to 29 min.", "r²SCAN+U search for the lowest filling of the orbitals, 3 runs (24 atoms, spin-polarised, light settings): from 3.6 min (12 k-points) to 16 min (18 k-points) on 4 vCPUs (AMD EPYC), summing to 28 min.", "r²SCAN+U relaxation, 6 runs (24 atoms): from 14 s (245 k-points, 2 steps) to 6.0 min (245 k-points, spin-polarised, 14 steps) on 16 vCPUs (AMD EPYC), summing to 11 min.", "r²SCAN+U single point (24 atoms, 48 k-points, spin-polarised): 4.1 min on 4 vCPUs (AMD EPYC).", "r²SCAN+U single point (24 atoms, 144 k-points, spin-polarised, light settings): 8.0 min on 16 vCPUs (AMD EPYC).", "r²SCAN+U single point with band energies, 3 runs (24 atoms, 180 k-points, spin-polarised): from 63 s (bands at 39 k-points) to 2.4 min (bands at 247 k-points) on 16 vCPUs (AMD EPYC), summing to 4.6 min.", "Together these used 18 vCPU-hours."]}}